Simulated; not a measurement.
{"formula": "Mg3IrIn", "space_group": "P2_1/m", "property": "optical response and colour of a metal", "method": {"name": "r²SCAN", "program": "dft", "known_error": "In our tests on 21 metals, its reflectance near 633 nm missed the measured one by 4 percentage points in the median, but by 19 to 28 in copper, TiN and AuAl₂, and in an earlier test by 38 in VN."}, "notes": ["The spectrum is that of independent particles, without local fields or spin–orbit coupling. The free electrons' damping isn't calculated, but taken as 0.1 eV. The transitions between bands are smeared by 0.1 eV, and their lifetimes, which would smooth peaks and dips, are left out.", "A reflectance is a flat surface's at normal incidence, and the colour is that of its mirror reflection in daylight. They and ε are means over polarisations. The film is free-standing and has that mean ε, and the sunlight is AM1.5G. The sphere is far smaller than the wavelength, and a value for a range is a mean over photon energy.", "The lowest plasmon is taken as the first energy at which ε₁ rises through zero with an ε₂ under 2, or under 5 if that zero is sharp. The strongest peak of energy loss can lie far higher. Over 8 eV ε₁ often grazes zero, so the plasmon can be many eV wide, and another zero could have counted. Its energy hasn't been tested against measurement."], "structure": {"cell": {"a": 5.286, "b": 4.606, "c": 7.891, "beta": 107.11}, "sites": [["Mg", "2e", 0.1299, 0.25, 0.0938], ["Mg", "2e", 0.3472, 0.25, 0.4851], ["Mg", "2e", 0.82, 0.25, 0.3414], ["Ir", "2e", 0.8988, 0.25, 0.7059], ["In", "2e", 0.48, 0.25, 0.8668]], "relaxed_in": "r²SCAN", "starting_structure": "a calculated one from the Alexandria database"}, "values": {"unscreened_plasma_energy_of_free_electrons_eV": 4.81, "least_unscreened_plasma_energy_over_polarisations_eV": 3.87, "polarisation_of_plasmon_and_onset": "in the direction in which the crystal conducts best", "lowest_plasmon_eV": 12.84, "interband_onset_eV": null, "reflectance_percent": {"450 nm": 56, "550 nm": 55, "633 nm": 55, "650 nm": 55}, "permittivity_at_633_nm": {"ε1": -1.8, "ε2": 19}, "interband_ε2": {"0.5 eV": 55, "0.75 eV": 43, "1 eV": 29, "1.25 eV": 21, "1.5 eV": 20, "2 eV": 18, "3 eV": 14, "5 eV": 5.8}, "plasmonic_quality_−ε1/ε2_at_633_nm": 0.09, "colour_CIELAB": {"L*": 79, "a*": -1, "b*": -1, "C*": 1}, "sunlight_absorbed_by_an_opaque_piece_percent": 39, "daylight_through_a_10_nm_film_percent": 24, "width_of_hyperbolic_range_eV": 0.0, "absorption_of_a_small_sphere_in_water_um2_per_um3": {"400 to 700 nm": 15, "700 to 1350 nm": 6.3}, "mean_interband_ε2_from_800_to_2500_nm": 31}, "ground_state": {"method": "r²SCAN", "program": "dft", "energy_above_hull_meV_per_atom": 37, "magnetic_order": "none"}, "notes_on_the_results": {"notes": ["The free electrons' plasma energy is 4.81 eV (5.8 along b, 4.6 perpendicular to the bc plane and 3.9 along c). The plasmon is given for light polarised in the direction in which the crystal conducts best. With the transitions between bands, the lowest plasmon lies at 12.84 eV, where that polarisation's ε₁ rises through zero and ε₂, with the free electrons' part, is 0.66.", "For light polarised in the direction in which the crystal conducts best, the ε₂ of the transitions between bands is already over 1 at 0.3 eV, the lowest energy that is looked at, so no onset is given. A clear window, in which it stays under 1 just above the plasmon, is looked for only where the plasmon lies under 5 eV.", "At 633 nm, by axis, ε is −6.5 + 23i along b, −3.3 + 18i at 14° from c and 4.5 + 16i at 31° from a. Depending on the polarisation, the reflectance runs from 47 to 62%, a contrast of 15 points.", "The absorption of a small sphere of it in water has no strong, clear peak between 0.5 and 5 eV, but rises to 90 μm² per μm³ by 5 eV. The sphere's plasmon needs ε₁ near −3.5 and a small ε₂.", "From 1.56 eV to 2.52 eV, ε₁ is negative for one polarisation and positive for another. But to count as hyperbolic it has to be larger in size than ε₂ in both, and no such range is 0.05 eV wide. Within that stretch it comes nearest at 2.20 eV, where ε is −8.3 + 17i along b and 6.8 + 18i nearly perpendicular to the bc plane."]}, "run_times": {"this_property": ["r²SCAN single point with independent-particle optics (10 atoms, 324 k-points, 126 bands, k·p interpolation between the k-points): 2.2 min on 4 vCPUs (AMD EPYC)."]}}